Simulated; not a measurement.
{"formula": "AgBS4O14", "space_group": "P2_1/c", "property": "spin–orbit splittings at the band edges", "method": {"name": "r²SCAN with spin–orbit coupling", "program": "dft", "known_error": "In our tests on 11 semiconductors with no atom heavier than tellurium, r²SCAN's split-off energies were typically 5% under the measured ones (in Carrier and Wei, arXiv:cond-mat/0403409), while its gaps are usually too narrow, and its spin splittings have had only one test against measurement (Sakano et al., arXiv:1205.3005)."}, "notes": ["The bands, and so the gap, were made self-consistent with spin–orbit coupling, with no atom moved.", "The crystal has an inversion, which with time reversal keeps every level twofold, so no band's spins are split.", "Coordinates of k are in the reciprocal axes of the conventional cell.", "The remaining notes are on the crystal's structure and ground state.", "r²SCAN puts Cu's and Ag's filled d levels too high, so such a compound's gap is typically 0.8 to 1.5 eV too narrow, and can close."], "structure": {"cell": {"a": 10.995, "b": 8.699, "c": 12.891, "beta": 109.35}, "sites": [["Ag", "4e", 0.2055, 0.2325, 0.0765], ["B", "4e", 0.2605, 0.7232, 0.3334], ["S", "4e", 0.0843, 0.6184, 0.677], ["S", "4e", 0.118, 0.5989, 0.9057], ["S", "4e", 0.305, 0.0789, 0.8548], ["S", "4e", 0.4467, 0.6211, 0.265], ["O", "4e", 0.0416, 0.1498, 0.8957], ["O", "4e", 0.0374, 0.7243, 0.9115], ["O", "4e", 0.0651, 0.5269, 0.7817], ["O", "4e", 0.1321, 0.0299, 0.4756], ["O", "4e", 0.1478, 0.7309, 0.23], ["O", "4e", 0.1711, 0.527, 0.6421], ["O", "4e", 0.2233, 0.1307, 0.7502], ["O", "4e", 0.252, 0.6552, 0.9088], ["O", "4e", 0.2567, 0.5742, 0.3857], ["O", "4e", 0.3392, 0.1781, 0.9474], ["O", "4e", 0.3704, 0.5846, 0.1557], ["O", "4e", 0.3835, 0.7462, 0.3148], ["O", "4e", 0.4202, 0.1552, 0.2076], ["O", "4e", 0.4433, 0.0259, 0.8446]], "relaxed_in": "r²SCAN", "starting_structure": "a guess, made by putting other elements into another crystal's structure, and relaxing or resizing it with learned potentials"}, "values": {"r²SCAN_gap_without_the_coupling_eV": 4.4, "r²SCAN_gap_with_the_coupling_eV": 4.28, "valence_top_at": "zone-boundary point k = (0.5, 0, 0)", "conduction_bottom_at": "Γ", "valence_spin_splitting_meV": 0, "valence_spin_splitting_coefficient_α_eV_Å": 0, "conduction_spin_splitting_meV": 0, "conduction_spin_splitting_coefficient_α_eV_Å": 0}, "ground_state": {"method": "r²SCAN", "program": "dft", "energy_above_hull_meV_per_atom": 0, "magnetic_order": "none"}, "notes_on_the_results": {"notes": ["Without the coupling, neither edge is a threefold level that lies clear of the other bands, so no split-off energy is given."]}, "run_times": {"this_property": ["r²SCAN+SOC single point with band energies (80 atoms, 12 k-points, with a search for the band edges over many further k-points): 68 s on 16 vCPUs (AMD EPYC)."]}}